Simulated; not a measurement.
{"formula": "MgBeSn2P4", "space_group": "I-4", "property": "elastic stiffness", "method": {"name": "r²SCAN, from the stresses under strains of about 1% with the atoms relaxed, at 0 K", "program": "dft", "known_error": "In our tests of r²SCAN on semiconductors and insulators without moments, the bulk modulus was typically 6% from the measured one (167 crystals), and the shear modulus 4%, mostly too high (57)."}, "notes": ["The constants are the independent ones, in Voigt's notation, with x along a and y in the plane of a and b.", "The first three moduli are a polycrystal's, as Hill's means of Reuss's and Voigt's bounds, and they give the sound speeds and the Debye temperature. The hydrostatic bulk modulus is a single crystal's, in the limit of zero pressure. The minimum conductivity is Cahill's estimate of what vibrations alone would carry in the same solid fully disordered, at high temperature, and isn't the crystal's.", "An elastically stable crystal can still have unstable vibrations.", "The values leave out spin–orbit coupling.", "The remaining notes are on the crystal's structure and ground state.", "The gap in r²SCAN is typically 20 to 30% too narrow, by our tests."], "values": {"bulk_modulus_GPa": 70.1, "shear_modulus_GPa": 39.3, "young_modulus_GPa": 99.4, "poisson_ratio": 0.26, "elastically_stable": true, "elastic_constants_GPa": {"C11": 103, "C12": 52.4, "C13": 52.2, "C33": 113, "C44": 50.9, "C66": 51.0, "C16": -0.8}, "density_g_per_cm3": 3.67, "hydrostatic_bulk_modulus_GPa": 70.1, "bulk_modulus_bounds_GPa": [70.1, 70.2], "shear_modulus_bounds_GPa": [37.4, 41.3], "universal_anisotropy_index": 0.53, "bulk_over_shear_modulus": 1.78, "young_moduli_along_x_y_z_GPa": [68.2, 68.2, 77.8], "linear_compressibilities_along_x_y_z_per_TPa": [5.04, 5.04, 4.19], "longitudinal_sound_speed_km_per_s": 5.78, "transverse_sound_speed_km_per_s": 3.27, "mean_sound_speed_km_per_s": 3.64, "debye_temperature_K": 385, "minimum_lattice_thermal_conductivity_W_per_m_K": 0.87}, "structure": {"cell": {"a": 5.613, "c": 11.34}, "sites": [["Mg", "2a", 0, 0, 0], ["Be", "2c", 0, 0.5, 0.25], ["Sn", "2b", 0, 0, 0.5], ["Sn", "2d", 0, 0.5, 0.75], ["P", "8g", 0.2251, 0.2739, 0.1346]], "relaxed_in": "r²SCAN", "starting_structure": "a calculated one from the Open Quantum Materials Database"}, "ground_state": {"method": "r²SCAN", "program": "dft", "energy_above_hull_meV_per_atom": 30, "magnetic_order": "none"}, "run_times": {"this_property": ["r²SCAN relaxation in a fixed cell for the elastic constants, 4 runs (8 atoms, 5×5×5 k-mesh): from 12 s (4 steps) to 18 s (5 steps) on 16 vCPUs (AMD EPYC), summing to 60 s.", "r²SCAN relaxation in a fixed cell for the elastic constants (8 atoms, 5×5×5 k-mesh, 3 steps): 18 s on 4 vCPUs (AMD EPYC).", "Together these used 17 vCPU-minutes."]}}